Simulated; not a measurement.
{"material": "amorphous As₂₆Se₇₄", "family": "infrared chalcogenide glasses", "design": {"base": "Se", "second": "As", "second_percent": 26, "third": null, "third_percent": 0, "fourth": null, "fourth_percent": 0}, "nominal_atomic_percent": {"As": 26.0, "Se": 74.0}, "method": "One cell of this glass, which learned potentials quenched from the melt and DFT then relaxed. One cell's values scatter about the glass's. The melts were cooled under a load, which was chosen to bring six trial glasses near their measured densities. So fast a quench leaves more disorder than a real glass has, and the composition may really crystallise or unmix. VASP then calculated the cells in r²SCAN+rVV10 at one k-point, without spin. A cell counts as relaxed if no force is over 0.15 eV/Å. A learned potential proposes how the ions follow a strain or a field, and directions in which it slides are pinned. That can leave one cell's modulus a fifth too high. The moduli are Voigt's averages, an upper bound. Neighbours are counted within 0.4 Å of the sum of their covalent radii but not across four-membered rings, and their means are over the atoms. The mean bond length averages each kind of bond's median. The formation energy is from the elements' crystals and molecules, whose runs had their own cutoff and k-meshes, with no correction. The electrons' responses are plain r²SCAN's. The spectrum is of independent electrons on a finer mesh, with the empty bands raised by HSE06's shift. Tauc's line is fitted where α is 100,000 to 400,000 per cm. The index is at 1550 nm, from that spectrum alone. The index leaves out the defects' absorption, below the Tauc gap or under 0.25 eV in r²SCAN. A nearly gapless cell's index can be a fifth from the others'.", "check_against_measurements": {"summary": "Against measurements on chalcogenide films and glasses, this method's mean error, and its root-mean-square error in a change, were: density 3% low and 4% (32 cases, and 1 with no value); Young's modulus 14% low and 20% (32 cases); index 7% high and 11% (18 cases); dielectric constant κ 4% high and 24% (8 cases, and 2 with no value); Tauc gap 22% low and 29% (27 cases). Over amorphous materials of all sorts, they were 1% high and 2% for 50 bond lengths, and 1% high and 13% for 53 coordination numbers. Between like materials the Tauc gap did no better than predicting no change. There were too few cases to judge dielectric constant κ. No formation energy or thermal conductivity was compared.", "properties": {"density": {"bar": "met", "least_change_taken_as_resolved": "10%"}, "Young's modulus": {"bar": "missed, with an error in a change of 20%, against a bar of 13% and 44% for predicting no change", "least_change_taken_as_resolved": "22%"}, "refractive index": {"bar": "missed, with an error in a change of 11%, against a bar of 3.5% and 22% for predicting no change", "least_change_taken_as_resolved": "13%"}, "mean bond length": {"bar": "missed, with an error in a change of 2.7% among films, against a bar of 2% and 22% for predicting no change", "least_change_taken_as_resolved": "4%"}, "mean coordination number": {"bar": "missed, with an error in a change of 13% (15% among films), against a bar of 10% and 69% for predicting no change", "least_change_taken_as_resolved": "17%"}}, "failed": {"Tauc gap, between like materials": "an error in a change of 29%, against a bar of 9% and 24% for predicting no change"}}, "atoms_in_the_cell": {"As": 26, "Se": 74}, "density_g_per_cm3": 4.391, "youngs_modulus_gpa": 14.839, "mean_coordination": 2.26, "mean_bond_length_angstrom": 2.412, "formation_energy_ev_per_atom": 0.011, "bulk_modulus_gpa": 11.763, "shear_modulus_gpa": 5.753, "failures": [], "structure_from_the_learned_potential": {"cubic_cell_side_angstrom": 14.249, "positions_angstrom": {"As": [[14.044, 1.299, 4.505], [6.083, 8.843, 2.125], [5.44, 12.846, 11.798], [7.191, 13.76, 8.828], [9.775, 11.954, 0.63], [12.979, 6.605, 0.494], [3.228, 7.789, 5.354], [5.701, 9.873, 10.219], [6.79, 3.422, 12.776], [12.113, 0.899, 9.98], [9.075, 7.188, 1.253], [6.718, 1.428, 1.572], [1.644, 6.84, 8.416], [11.566, 4.122, 12.334], [11.882, 13.93, 2.368], [13.863, 9.375, 12.268], [4.153, 2.468, 7.731], [1.513, 10.531, 6.596], [13.169, 2.445, 0.836], [13.785, 12.808, 11.373], [9.064, 7.024, 11.726], [7.14, 5.067, 1.785], [9.654, 13.514, 11.675], [10.675, 1.058, 6.169], [0.708, 10.764, 2.88], [1.794, 7.382, 1.907]], "Se": [[4.021, 3.702, 5.68], [3.282, 5.245, 13.302], [8.463, 8.968, 2.74], [9.735, 13.355, 5.099], [7.34, 11.466, 11.119], [3.143, 10.691, 2.771], [8.198, 2.768, 10.933], [10.743, 2.534, 4.26], [3.857, 11.189, 11.024], [8.659, 6.828, 5.127], [7.285, 4.004, 9.097], [4.257, 13.054, 6.822], [12.963, 0.314, 6.434], [5.185, 6.977, 6.517], [5.901, 6.85, 0.688], [10.649, 13.3, 9.468], [13.698, 0.092, 0.796], [10.853, 11.703, 12.709], [2.013, 0.355, 5.084], [13.826, 11.64, 9.268], [0.447, 8.466, 3.586], [12.121, 4.367, 9.991], [8.564, 4.238, 14.21], [3.647, 1.835, 4.277], [11.962, 8.381, 5.904], [6.631, 12.191, 2.182], [0.932, 3.386, 1.803], [3.673, 11.112, 5.643], [7.301, 1.23, 7.007], [13.835, 7.976, 9.067], [11.221, 6.621, 2.161], [2.772, 14.048, 12.743], [6.274, 10.619, 0.419], [8.481, 8.476, 8.356], [6.181, 11.935, 7.667], [9.129, 8.584, 13.54], [0.123, 11.767, 4.958], [3.386, 8.321, 8.53], [14.037, 4.655, 3.402], [9.57, 9.014, 10.414], [9.548, 5.239, 6.676], [0.259, 3.467, 5.39], [11.246, 1.02, 12.238], [11.335, 10.378, 6.897], [8.97, 10.376, 7.105], [1.355, 0.113, 10.909], [1.434, 6.306, 6.163], [2.635, 1.729, 14.051], [9.907, 0.112, 1.009], [6.81, 1.098, 13.43], [3.53, 6.494, 3.341], [0.693, 11.391, 12.962], [4.949, 4.194, 9.257], [6.555, 5.9, 4.8], [13.261, 8.982, 0.319], [12.166, 6.963, 7.807], [5.278, 0.306, 10.021], [1.815, 2.843, 8.39], [13.714, 3.07, 12.809], [7.524, 0.004, 5.035], [1.699, 12.212, 8.292], [1.119, 6.063, 12.63], [1.808, 4.692, 9.778], [3.39, 3.2, 12.264], [6.699, 6.67, 11.209], [10.861, 2.696, 8.941], [5.048, 13.927, 2.026], [1.773, 8.262, 11.989], [12.113, 6.483, 12.491], [11.67, 11.55, 2.099], [5.298, 3.389, 1.671], [11.416, 4.38, 5.583], [2.856, 9.316, 0.859], [5.47, 8.434, 12.127]]}}, "structure_relaxed_by_dft": {"cubic_cell_side_angstrom": 14.336, "positions_angstrom": {"As": [[14.234, 1.23, 4.753], [6.245, 8.872, 2.272], [5.475, 12.874, 11.98], [7.295, 13.541, 8.925], [9.923, 11.884, 0.498], [13.1, 6.642, 0.352], [3.187, 7.888, 5.394], [5.884, 9.853, 10.441], [6.809, 3.48, 12.949], [12.147, 0.955, 10.014], [9.127, 7.137, 1.242], [6.752, 1.414, 1.598], [1.729, 6.978, 8.475], [11.708, 4.256, 12.302], [11.892, 14.084, 2.189], [13.964, 9.487, 12.34], [4.27, 2.552, 7.863], [1.398, 10.591, 6.614], [13.274, 2.626, 0.805], [13.76, 12.934, 11.393], [9.039, 6.966, 11.723], [7.152, 5.015, 1.913], [9.71, 13.658, 11.792], [10.677, 1.11, 6.032], [0.742, 10.835, 2.913], [1.776, 7.479, 1.937]], "Se": [[4.33, 3.569, 5.681], [3.293, 5.339, 13.506], [8.656, 9.017, 2.683], [9.724, 13.424, 5.117], [7.413, 11.487, 11.456], [3.175, 10.79, 2.837], [8.162, 2.793, 11.071], [10.972, 2.489, 4.082], [3.985, 11.176, 11.125], [8.681, 6.817, 5.178], [7.418, 4.145, 9.258], [4.22, 12.954, 7.258], [12.904, 0.312, 6.57], [5.221, 7.258, 6.516], [6.043, 6.886, 0.781], [10.561, 13.528, 9.51], [13.774, 0.263, 0.724], [10.927, 11.709, 12.614], [1.951, 0.581, 5.938], [13.632, 11.821, 9.25], [0.445, 8.526, 3.63], [12.296, 4.376, 9.948], [8.6, 4.233, 0.096], [3.694, 1.525, 4.665], [11.989, 8.328, 5.876], [6.747, 12.241, 2.206], [0.927, 3.633, 1.741], [3.566, 11.308, 5.715], [7.298, 1.043, 7.234], [13.978, 8.118, 9.075], [11.309, 6.469, 1.986], [2.767, 14.289, 12.528], [6.291, 10.618, 0.505], [8.734, 8.309, 8.231], [6.199, 11.748, 7.76], [9.159, 8.485, 13.576], [0.053, 11.86, 4.949], [3.454, 8.507, 8.516], [14.047, 4.692, 3.437], [9.458, 8.994, 10.43], [9.394, 4.958, 6.518], [0.351, 3.506, 5.384], [11.304, 1.066, 12.295], [11.423, 10.42, 6.63], [9.036, 10.288, 7.115], [1.189, 0.23, 10.828], [1.574, 6.242, 6.279], [2.595, 1.753, 13.999], [9.896, 14.315, 0.793], [6.789, 1.131, 13.518], [3.468, 6.54, 3.398], [0.766, 11.538, 12.871], [5.083, 4.344, 9.287], [6.491, 6.315, 4.599], [13.405, 9.029, 0.319], [12.304, 7.06, 7.885], [5.446, 0.15, 10.112], [1.913, 3.117, 8.396], [13.83, 3.203, 12.859], [7.499, 14.294, 5.192], [1.55, 12.163, 8.422], [1.141, 6.175, 12.736], [1.851, 4.912, 9.865], [3.466, 3.339, 12.381], [6.641, 6.609, 11.356], [10.91, 2.766, 8.981], [5.123, 13.972, 2.08], [1.781, 8.373, 12.055], [12.245, 6.624, 12.43], [11.891, 11.695, 1.914], [5.303, 3.364, 1.758], [11.395, 4.341, 5.531], [2.855, 9.421, 0.928], [5.514, 8.412, 12.333]]}}, "run_times": ["melt and quench on a learned NEP in LAMMPS, and an anneal on PET-MAD-S 1.6, 6 runs (100 atoms): 706 to 1,619 s each on 4 vCPUs (AMD EPYC, Intel Xeon).", "r²SCAN+rVV10 relaxation in VASP, 6 runs (100 atoms): 353 to 1,552 s each on 16 vCPUs (AMD EPYC, Intel Xeon).", "r²SCAN response to a field in VASP, with no result: 131 s on 16 vCPUs (AMD EPYC).", "r²SCAN+rVV10 elastic constants in VASP, 6 runs (100 atoms): 645 to 2,180 s each on 16 vCPUs (AMD EPYC, Intel Xeon).", "HSE06 levels in VASP, 4 runs (100 atoms): 149 to 253 s each on 16 vCPUs (AMD EPYC).", "r²SCAN optical spectrum in VASP, 4 runs (100 atoms): 424 to 625 s each on 16 vCPUs (AMD EPYC, Intel Xeon).", "r²SCAN response to a field in VASP, 3 runs (100 atoms): 1,269 to 2,704 s each on 16 vCPUs (AMD EPYC, Intel Xeon).", "r²SCAN+rVV10 force constants in VASP, 3 runs (100 atoms): 632 to 756 s each on 16 vCPUs (AMD EPYC)."]}